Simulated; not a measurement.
{"formula": "Sc2Ga2Al", "space_group": "P4/mbm", "property": "Bader charges", "method": {"name": "r²SCAN, with Bader's analysis of the density", "program": "our DFT code", "known_error": "In our tests on over 100 crystals, our DFT code's and VASP's mean charges of an element differed by 0.01 e in the median, and by about 0.3 e at most, in perchlorates, where our DFT code's match a calculation with all the electrons."}, "notes": ["A Bader charge is not an oxidation state: in a salt it's usually smaller, and in an alloy it also counts how the atoms share the space.", "Our own script averages the atoms' charges, and gives any maximum of the density on a bond between two like atoms of a non-metal or metalloid to those atoms.", "Electrons between the atoms, as in an electride, count as an atom's unless the density has a maximum there."], "values": {"mean_charges_e": {"Sc": 1.48, "Ga": -1.75, "Al": 0.54}, "mean_basin_volumes_Å3": {"Sc": 12.2, "Ga": 25.8, "Al": 17.1}}, "structure": {"cell": {"a": 6.703, "c": 4.141}, "sites": [["Sc", "4g", 0.1714, 0.6714, 0], ["Ga", "4h", 0.3691, 0.8691, 0.5], ["Al", "2b", 0, 0, 0.5]], "relaxed_in": "r²SCAN", "starting_structure": "a calculated one from the Alexandria database"}, "ground_state": {"method": "r²SCAN", "program": "our DFT code", "energy_above_hull_meV_per_atom": 0, "magnetic_order": "none"}, "run_times": {"this_property": ["Our DFT code, r²SCAN single point with Bader charges (10 atoms, 504 k-points): 26 s on 4 vCPUs (AMD EPYC)."]}}